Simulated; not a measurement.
{"formula": "GaAlCl4", "space_group": "Pnna", "property": "relaxed structure and formation energy", "method": {"name": "r²SCAN+rVV10", "program": "dft", "known_error": "On compounds with a large volume per atom in our tests, it missed measured formation enthalpies by 0.06 eV per atom and volumes by 1.7% on average. Its competing phases and elements may have used any of our builds. Put on one zero, their energies agreed within 0.13 meV per atom in nine of ten, but about one magnetic run in fifty ended in another state."}, "notes": ["The hull is built from a list of measured and predicted phases of these elements, in the same method. Most of those were relaxed by a learned potential and then loosely by DFT, which in a few left the potential's cell as it was.", "A label such as Cl1 counts that element's sites, in the structure's order.", "The formation energy is relative to α-Ga, fcc Al and Cl₂ molecules.", "The gap of a halide in r²SCAN+rVV10 is typically 25 to 35% too narrow, by our tests."], "structure": {"cell": {"a": 7.114, "b": 9.401, "c": 9.388}, "sites": [["Ga", "4d", 0.1673, 0.25, 0.25], ["Al", "4c", 0.25, 0, 0.6826], ["Cl", "8e", 0.0093, 0.0443, 0.8138], ["Cl", "8e", 0.1685, 0.6786, 0.9466]], "relaxed_in": "r²SCAN+rVV10", "before_relaxation": {"source": "a calculated one from the Materials Project", "space_group": "P2_1/c", "cell": {"a": 7.221, "b": 9.945, "c": 11.574, "beta": 125.94}, "sites": [["Ga", "4e", 0.0748, 0.2153, 0.2145], ["Al", "4e", 0.4305, 0.0408, 0.6836], ["Cl", "4e", 0.2078, 0.5702, 0.676], ["Cl", "4e", 0.2592, 0.2159, 0.553], ["Cl", "4e", 0.288, 0.0189, 0.802], ["Cl", "4e", 0.3729, 0.6341, 0.0589]]}}, "values": {"formation_energy_eV_per_atom": -1.521, "energy_above_hull_meV_per_atom": 30, "cohesive_energy_eV_per_atom": 3.53, "band_gap_eV": 4.64, "gap_is_direct": false, "least_direct_gap_eV": 4.8, "density_g_per_cm3": 2.52, "volume_Å3_per_atom": 26.16, "magnetic_order": "none", "dimensions_of_bonding": 3, "is_polar": false, "nearest_neighbours_Å": {"Al–Cl": 2.15, "Ga–Cl": 3.09}, "neighbours": {"Ga": "8 Cl at 3.09 to 3.16 Å [GaCl₈ triangular dodecahedron]", "Al": "4 Cl at 2.15 Å [AlCl₄ tetrahedron, angles 105 to 113°]", "Cl1": "1 Al at 2.15 Å and 2 Ga at 3.10 and 3.16 Å", "Cl2": "1 Al at 2.15 Å and 2 Ga at 3.09 and 3.15 Å"}, "shortest_distances_of_other_pairs_Å": {"Ga–Al": 3.84}, "lowest_mixture_of_other_formulas": [{"formula": "AlCl3", "space_group": "C2/m", "share_of_atoms": 0.667, "formation_energy_eV_per_atom": -1.856, "structure_is_from": "the Materials Project"}, {"formula": "GaCl2", "space_group": "C2/m", "share_of_atoms": 0.25, "formation_energy_eV_per_atom": -1.258, "structure_is_by_analogy": true}, {"formula": "Ga", "share_of_atoms": 0.083}], "energy_above_that_mixture_meV_per_atom": 30}, "notes_on_the_results": {"notes": ["DFT reaches this structure both by itself and after a learned potential has taken the relaxation's first steps. No distortion of lower symmetry was looked for, except any that an order of spins or orbitals brings, so the crystal may be unstable against one.", "The crystal's relaxation began in space group P2_1/c with 24 atoms in the primitive cell, and ended within 0.03 Å of the higher symmetry of space group Pnna.", "Through its 8 Cl, Ga shares edges with 2 Ga and 2 Al, and corners with 4 Ga and 4 Al. Through its 4 Cl, Al shares edges with 2 Ga, and corners with 4 Ga.", "The GaCl₂ in the mixture lies 30 meV per atom below a measured form, which is in space group Pnna (COD 2107309).", "Another structure of this formula, one from the Materials Project in space group P2_1/c, is level with the crystal, and has nearly the same volume.", "No moments survive from a start with parallel spins.", "The band gap is indirect, from a point near k = (0, 0.41, 0) to a point near k = (0.5, 0.11, 0.5). The least direct gap lies at Γ. Here k is in the reciprocal axes of the conventional cell."]}, "run_times": {"relaxation_and_ground_state": ["The learned potential PET-MAD, first guess at the structure, which DFT may not use (24 atoms): 15 s on 4 vCPUs (Intel Xeon).", "r²SCAN+rVV10 single point, 2 runs (24 atoms, 16 k-points, spin-polarised): 8 to 10 s each on 16 vCPUs (AMD EPYC).", "r²SCAN+rVV10 relaxation, 4 runs (24 atoms): from 9 s (16 k-points, 2 steps) to 20 s (16 k-points, 8 steps) on 16 vCPUs (AMD EPYC), summing to 60 s.", "r²SCAN+rVV10 single point with band energies, 3 runs (24 atoms, 16 k-points): from 15 s (bands at 53 k-points) to 22 s (bands at 70 k-points) on 16 vCPUs (AMD EPYC), summing to 55 s.", "Together these used 36 vCPU-minutes."]}}